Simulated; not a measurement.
{"formula": "ZnSb", "space_group": "Pbca", "property": "sound speeds, the Debye temperature, and rough estimates of the thermal conductivity", "method": {"name": "Christoffel's equation for sound, starting from the crystal as relaxed in rVV10", "program": "VASP 6.6.1", "run_in": "rVV10", "by_quantity": ["Debye temperature, longitudinal speed of sound, transverse speed of sound: rVV10, from the elastic constants"], "in_general": "The elastic constants, from strained cells in the ground state's own method, give the speeds and the Debye temperature. Cahill's model gives the conductivity of a glass, and Slack's formula a rough one for the crystal, with no scattering calculated and the anharmonicity guessed from Poisson's ratio. In our test on 51 measured crystals, with r²SCAN's elastic constants, Slack's was typically off by a factor of 2.6, either way. The ground state's own program gives the stresses. Our own scripts fit the elastic constants to them, and apply the published formulas."}, "structure": {"cell": {"a": 6.377, "b": 7.858, "c": 8.254}, "sites": [["Zn", "8c", 0.0425, 0.107, 0.1261], ["Sb", "8c", 0.1407, 0.5834, 0.89]], "relaxed_in": "rVV10", "starting_structure": "a measured one from the Crystallography Open Database"}, "values": {"longitudinal_sound_speed_of_a_polycrystal_in_km/s": 3.68, "shear_sound_speed_of_a_polycrystal_in_km/s": 2.11, "Debye_mean_of_the_sound_speeds_in_km/s": 2.33, "highest_sound_speed_in_any_direction_in_km/s": 3.91, "lowest_sound_speed_in_any_direction_in_km/s": 1.75, "acoustic_impedance_of_a_polycrystal_in_MRayl": 22.1, "Debye_temperature_from_the_elastic_constants_in_K": 235, "least_lattice_thermal_conductivity_at_300_K_by_Cahill's_model_in_W/(m_K)": 0.48, "lattice_thermal_conductivity_at_300_K_by_Slack's_formula_in_W/(m_K)": 2.6}, "notes_on_the_results": {"notes": ["Sound, from the elastic constants by VASP's rVV10: in a polycrystal 3.68 km/s lengthwise and 2.11 in shear, from a bulk modulus of 45.9 GPa, a shear modulus of 26.8 GPa and a density of 6.01 g/cm³. Its acoustic impedance is 22.1 MRayl.", "The three waves' speeds in km/s are 3.52, 2.49 and 2.16 along a; 3.84, 2.16 and 1.75 along b; 3.70, 2.49 and 1.75 along c. Over all directions they range from 1.75 to 3.91.", "Debye temperature: 235 K, from a mean speed of 2.33 km/s, which is over the single crystal's directions and weights the slowest waves most.", "Cahill's model gives 0.48 W/(m K) at 300 K for the conductivity that its lattice would have as a glass, which is roughly the least that it could have.", "Slack's formula gives 2.6 W/(m K) at 300 K, for 16 atoms in the primitive cell and a Grüneisen parameter of 1.53, which is only guessed from Poisson's ratio, 0.26. No scattering of phonons was calculated."]}, "run_times": {"this_calculation": ["The learned potential PET-OMat, finite-difference Hessian to precondition DFT's relaxation, 6 runs (16 atoms): 11 to 14 s each on 4 vCPUs (Intel Xeon), summing to 73 s.", "VASP, rVV10 relaxation in a fixed cell for the elastic constants, 6 runs (16 atoms, 504 k-points): from 31 min to 49 min (both of those: 3 steps) on 32 vCPUs, summing to 4.0 h.", "Together these used 127 vCPU-hours."]}}